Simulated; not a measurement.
{"formula": "Rb2Te2", "space_group": "Pbam", "property": "relaxed structure and formation energy", "method": {"name": "r²SCAN+rVV10", "program": "dft", "known_error": "On compounds with a large volume per atom in our tests, it missed measured formation enthalpies by 0.06 eV per atom and volumes by 1.7% on average. Its competing phases and elements may have used one too. Put on one zero, their energies agreed within 0.13 meV per atom in nine of ten, but about one magnetic run in fifty ended in another state."}, "notes": ["A learned potential took the relaxation's first steps, and DFT finished it. No distortion of lower symmetry was looked for, except any that an order of spins or orbitals brings, so the crystal may be unstable against one.", "The values with spin–orbit coupling rest on a further run, with no atom moved. All the others leave it out.", "The hull is built from a list of measured and predicted phases of these elements, in the same method. Most of those were relaxed by a learned potential and then loosely by DFT, which in a few left the potential's cell as it was.", "The formation energy is relative to bcc Rb and trigonal Te.", "Without spin–orbit coupling, a narrow gap in r²SCAN+rVV10 of a compound of Sb, Te, Hg or Tl can be too wide as well as too narrow."], "structure": {"cell": {"a": 5.774, "b": 11.036, "c": 4.845}, "sites": [["Rb", "4g", 0.1679, 0.1344, 0], ["Te", "4h", 0.1432, 0.3959, 0.5]], "relaxed_in": "r²SCAN+rVV10", "before_relaxation": {"source": "a calculated one from the Materials Project", "space_group": "Pbam", "cell": {"a": 5.883, "b": 11.191, "c": 4.897}, "sites": [["Rb", "4g", 0.1715, 0.134, 0], ["Te", "4h", 0.1403, 0.3969, 0.5]]}}, "values": {"formation_energy_eV_per_atom": -1.033, "energy_above_hull_meV_per_atom": 0, "cohesive_energy_eV_per_atom": 2.7, "band_gap_eV": 1.16, "gap_is_direct": false, "least_direct_gap_eV": 1.25, "density_g_per_cm3": 4.58, "volume_Å3_per_atom": 38.59, "magnetic_order": "none", "formation_energy_with_spin_orbit_eV_per_atom": -1.029, "band_gap_with_spin_orbit_eV": 1.12, "least_direct_gap_with_spin_orbit_eV": 1.19, "dimensions_of_bonding": 3, "is_polar": false, "nearest_neighbours_Å": {"Te–Te": 2.83, "Rb–Rb": 3.54}, "neighbours": {"Rb": "3 Rb (1 at 3.54 and 2 at 3.85 Å) and 8 Te at 3.68 to 3.89 Å [distorted RbTe₈ cube]", "Te": "1 Te at 2.83 Å and 8 Rb at 3.68 to 3.89 Å"}, "lowest_mixture_of_other_formulas": [{"formula": "Rb2Te3", "space_group": "Pnma", "share_of_atoms": 0.556, "formation_energy_eV_per_atom": -0.872, "structure_is_from": "the Materials Project"}, {"formula": "Rb5Te3", "space_group": "I4/m", "share_of_atoms": 0.444, "formation_energy_eV_per_atom": -1.175, "structure_is_by_analogy": true}], "energy_above_that_mixture_meV_per_atom": -26}, "notes_on_the_results": {"notes": ["Only estimates put some other structures of this formula higher, so one may still be lower. They rest on stored DFT results in the DFT code's r²SCAN, shifted by a fit to the scale of the DFT code's r²SCAN+rVV10. Only the shift depends on structures that a learned potential relaxed. The nearest are in space groups P-62m and P6_3/mmc, and are estimated to lie about 25 and 25 meV per atom higher.", "The relaxed crystal is itself among the listed phases, one from the Materials Project, and the Materials Project or the COD lists a sample in its space group.", "No moments survive from a start with parallel spins.", "The band gap is indirect, from Γ to a point near k = (0.2, 0, 0). At their nearest, the two edges' k-points lie 0.22 Å⁻¹ apart. The least direct gap lies at a point near k = (0.15, 0, 0). Here k is in the reciprocal axes of the conventional cell."]}, "run_times": {"relaxation_and_ground_state": ["r²SCAN+rVV10 single point, 2 runs (8 atoms): 9 s (24 k-points) and 16 s (36 k-points, spin-polarised) on 4 vCPUs (AMD EPYC).", "r²SCAN+rVV10 relaxation (8 atoms, 36 k-points, 6 steps): 17 s on 4 vCPUs (AMD EPYC).", "r²SCAN+rVV10 relaxation (8 atoms, 120 k-points, 4 steps): 11 s on 16 vCPUs (AMD EPYC).", "r²SCAN+rVV10 single point with band energies (8 atoms, 36 k-points, bands at 71 k-points): 7 s on 16 vCPUs (AMD EPYC).", "r²SCAN+rVV10 single point with band energies, 2 runs (8 atoms, 36 k-points): 9 s (bands at 5 k-points) and 12 s (bands at 29 k-points) on 4 vCPUs (AMD EPYC).", "r²SCAN+rVV10+SOC single point with band energies (8 atoms, 24 k-points, bands at 14 k-points): 9 s on 16 vCPUs (AMD EPYC).", "Together these used 11 vCPU-minutes."]}}